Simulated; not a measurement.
{"formula": "LaCuAl3", "space_group": "I-4m2", "property": "orbital make-up of the electronic states", "method": {"name": "r²SCAN, with Löwdin's projections of the states", "program": "our DFT code", "known_error": "In our tests on 61 crystals, our DFT code and VASP agreed within 0.05 eV on a centre and 1 point on a share nine times in ten, but another choice of orbitals often changes a share by 10 to 60% of itself, and typically moves a centre by 0.1 eV, or by 0.3 for an early metal's d and 0.7 for a metal's p."}, "notes": ["Our DFT code projects the states on free atoms' orbitals, made orthogonal by Löwdin's method, and our own script averages over energy, so counts and shares are approximate.", "A shell's centre is the mean energy of the middle 80% of its filled states, over all its element's atoms, and its marks are the means around their 10% and 90% points. Its count includes its share of the bonds, so a formally empty shell has one too.", "Energies are from the Fermi level, and states are counted down to −12 eV, or −17 for La 5d and Al 3p. A shell may have gaps between its marks, so its centre is a mean and needn't be a level. Weight in a distant band can pull a mark far out, and the centre too.", "Densities of states are of both spins, and are converged to about 5%, except beside narrow peaks and in dips. Those at the Fermi level are averaged over about 0.1 eV, so beside a steep edge they take in its tail.", "The rest of the states lies in shells that aren't named, such as most elements' outer s, or in no orbital, as between the atoms. Most metals' empty p shells aren't projected on, so their neighbours' counts and shares take in part of that weight.", "The d shell of La is wide enough to take in part of the neighbours' states, so its weight in the filled states and at the Fermi level can be too high.", "The f shell of La is empty in the free atom, so its count is mixed in from other states, and its weight in the filled states and at the Fermi level depends much on the projection."], "caution": "The crystal's structure or ground state is in some doubt; see the notes after the results.", "values": {"filled_shells": {"La 5d": {"electrons_per_atom": 2.3, "centre_eV": -2.02, "lower_mark_eV": -5.9, "upper_mark_eV": -0.4}, "La 4f": {"electrons_per_atom": 0.1, "centre_eV": -1.64, "lower_mark_eV": -4.3, "upper_mark_eV": -0.2}, "Cu 3d": {"electrons_per_atom": 9.7, "centre_eV": -3.16, "lower_mark_eV": -3.7, "upper_mark_eV": -2.4}, "Al 3p": {"electrons_per_atom": 2.3, "centre_eV": -2.83, "lower_mark_eV": -6.8, "upper_mark_eV": -0.7}}, "states_at_the_fermi_level_per_eV_per_atom": 0.29, "mean_states_per_eV_per_atom_in_ranges_from_the_fermi_level": {"−1.5 to 0 eV": 0.54, "−0.3 to 0 eV": 0.34, "0 to 0.3 eV": 0.24, "0 to 1.5 eV": 0.33}, "shares_at_the_fermi_level_percent": {"Al 3p": 42, "La 5d": 39, "Cu 3d": 5, "La 4f": 4, "the rest": 10}, "states_at_the_fermi_level_per_eV_per_atom_of_its_element": {"La 5d": 0.56, "La 4f": 0.054, "Cu 3d": 0.076, "Al 3p": 0.2}}, "structure": {"cell": {"a": 4.274, "c": 10.908}, "sites": [["La", "2a", 0, 0, 0], ["Cu", "2c", 0, 0.5, 0.25], ["Al", "2d", 0, 0.5, 0.75], ["Al", "4e", 0, 0, 0.3804]], "relaxed_in": "r²SCAN", "starting_structure": "a guess, made by putting other elements into another crystal's structure, and relaxing or resizing it with learned potentials"}, "ground_state": {"method": "r²SCAN", "program": "our DFT code", "energy_above_hull_meV_per_atom": 83, "magnetic_order": "none"}, "notes_on_the_results": {"notes": ["Within 1.5 eV of the Fermi level the density of states, per eV and atom and averaged over about 0.1 eV, is highest (0.92) at −0.95 eV. It stays above half of that from −1.73 to −0.53 eV, which reaches beyond those 1.5 eV. Within 1.5 eV of the Fermi level it is lowest (0.19) at +0.75 eV.", "The remaining notes are on the crystal's structure and ground state.", "The crystal lies 83 meV per atom above another structure of this formula, one from the Materials Project in space group I4mm."]}, "run_times": {"this_property": ["Our DFT code, r²SCAN single point with density of states (5 atoms, 9×9×9 k-mesh, 17×17×17 k-mesh for the density of states): 74 s on 4 vCPUs (Intel Xeon)."]}}